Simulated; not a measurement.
{"formula": "RaCrN2", "space_group": "Cmce", "property": "electric field gradients and quadrupole couplings", "method": {"name": "r²SCAN", "program": "dft", "known_error": "In our tests on 74 crystals, none a known magnet or with a U, 83 quadrupole couplings lay typically 10% from the measured ones, but small ones can be far off, and in four salts with nearly degenerate d orbitals Fe's Mössbauer splittings were mostly 1.6 to 3 times too large."}, "notes": ["The gradients are for atoms at rest. Vzz is the tensor's principal value of largest size. A coupling is the size of eQVzz/h, for the isotope's tabulated quadrupole moment Q (Stone, IAEA, INDC(NDS)-0833, 2021). A site's number counts its element's sites in the structure's order.", "We haven't compared a gradient at Ra with measurement, so the known error doesn't cover it.", "The gradients are those of the magnetic state, whose order, uneven filling of the orbitals or slight distortion can give a site a gradient or an asymmetry that the structure's symmetry forbids. Where it makes a site's atoms differ, the largest is given. An NQR line leaves out the hyperfine field of that order, which would split it.", "The values leave out spin–orbit coupling.", "The remaining notes are on the crystal's structure and ground state.", "Nearly all the compounds of Ra from which the hull is built are copies of like elements' compounds, so a missing competing phase is likelier than usual.", "r²SCAN can give a metal moments that are too large, or that the real one lacks, and can choose the wrong order."], "caution": "Some of these results are doubtful; see the notes after them.", "values": {"sites": {"Ra": {"Vzz_1e21_V_per_m2": -25.2, "asymmetry": 0.86}, "Cr": {"Vzz_1e21_V_per_m2": 2.99, "asymmetry": 0.58, "isotope": "53Cr", "quadrupole_coupling_size_MHz": 10.8, "highest_NQR_line_MHz": 5.72}, "N1": {"Vzz_1e21_V_per_m2": -2.36, "asymmetry": 0.24, "Vzz_axis": "at 18° to its shortest bond (to Cr)", "isotope": "14N", "quadrupole_coupling_size_MHz": 1.17, "highest_NQR_line_MHz": 0.945}, "N2": {"Vzz_1e21_V_per_m2": -1.44, "asymmetry": 0.54, "Vzz_axis": "at 39° to its shortest bond (to Cr)", "isotope": "14N", "quadrupole_coupling_size_MHz": 0.713, "highest_NQR_line_MHz": 0.632}}}, "structure": {"cell": {"a": 5.883, "b": 11.713, "c": 7.974}, "sites": [["Ra", "8f", 0, 0.1601, 0.0666], ["Cr", "8f", 0, 0.0494, 0.6373], ["N", "8e", 0.25, 0.4093, 0.25], ["N", "8f", 0, 0.1058, 0.4188]], "relaxed_in": "r²SCAN", "starting_structure": "a guess, made by putting other elements into another crystal's structure, with its cell estimated from like compounds, by learned potentials and a fit to DFT's volumes"}, "ground_state": {"method": "r²SCAN", "program": "dft", "energy_above_hull_meV_per_atom": 12, "magnetic_order": "antiferromagnetic"}, "notes_on_the_results": {"notes": ["By Löwdin's projections, N1's p orbital along the axis of Vzz holds 1.37 electrons, and the two across it 1.36 each on average; N2's p orbital along the axis of Vzz holds 1.40 electrons, and the two across it 1.36 each on average. These counts move charge from anions to cations, so they compare only between sites with like neighbours, and to about 0.03 electron. In our tests an imbalance of under 0.2 electron followed the gradient poorly.", "At Ra and Cr, a coarser mesh of k-points may change the gradient by up to a quarter, or by 0.04 × 10²¹ V/m² where it is small.", "Where the asymmetry is near 1, Vzz's sign and axis say little.", "The remaining notes are on the crystal's structure and ground state.", "The ground state's bands, in r²SCAN, touch or overlap only slightly, and that functional can close a real gap."]}, "run_times": {"this_property": ["r²SCAN single point with electric field gradients, 2 runs (32 atoms, spin-polarised): 97 s (108 k-points) and 1.9 min (210 k-points) on 16 vCPUs (Intel Xeon).", "r²SCAN single point (32 atoms, 180 k-points, spin-polarised): 3.1 min on 16 vCPUs (Intel Xeon).", "Together these used 1.7 vCPU-hours."]}}